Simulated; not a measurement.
{"material": "amorphous SiO₂/largely crystalline HfO₂ with an oxide layer of 50% Nb and 50% Tm", "family": "dipole layers between amorphous silica and largely crystalline hafnia", "design": {"dopant": "Tm", "codopant": "Nb", "share": 50}, "added_cations_1e14_per_cm2": {"Nb": 3.63, "Tm": 3.63}, "method": "Learned potentials made this structure. NEP89 quenched the two films, and PET-MAD relaxed them, and then, with every mass set to 25 u, melted the middle of the stack at 5000 K, held it at 3200 K for 4.5 ps, cooled it to 1400 K in 9 ps and then to 100 K, and relaxed it. r²SCAN in our DFT code at 500 eV (PAW, Γ point, dipole correction) then relaxed it for up to 12 steps, towards 0.12 eV/Å. Atoms tagged 0 stayed where the potentials put them, and those tagged 2 moved as one body. The undoped stacks' and crystalline oxides' values were calculated beforehand in our DFT code, with the same PAW files. A threshold shift is the vacuum step of a blank, which is the same stack with a layer of HfO₂, less this stack's. The learned potential is poor for open 4f shells, so it melted Lu in place of Tm, and only the DFT relaxation tells the two apart. There Tm is trivalent, with its 4f electrons held in the core, so their levels are left out of the gap.", "check_against_measurements": "This method missed its check: for six elements, differences between mean shifts were 0.32 V off, where 0.25 was allowed and predicting no change gives 0.44. That supports a large change's direction, and not its size. The other quantities are unchecked. No measured shift was compared for Nb. No measured shift was compared for Tm.", "limits": "There is no silicon channel, gate metal or fixed charge, and the layer was put at the interface by hand. The potentials have no explicit long-range electrostatics. PET-MAD's energies favour large dipoles more than r²SCAN's do, so it probably exaggerates differences between layers. The slab's free faces can set its gap. The melt's height is fixed by an assumed volume for each oxide, which the added thickness mostly repeats.", "note": "This is one small glass. Its step scatters from glass to glass by 0.6 to 1.2 V, depending on the layer, so only the mean of many is a prediction. A state's shares are as our DFT code divides it among the atoms, and another division would give other shares.", "caution": "Some of these results are doubtful; see the notes after them.", "zero_of_the_shifts": "The blank only adds HfO₂ to HfO₂, which should shift nothing, yet its vacuum step lies 0.26 ± 0.05 V from that of the stack with no layer, for an unknown cause. So the zero of these shifts is unsure by about that much, and those from the blank were mostly more negative than the measured ones. This layer's mean shift is negative from the blank and positive from the stack with no layer, so the calculation doesn't show which way it moves a threshold.", "threshold_shift_of_all_cells_V": {"mean": -0.153, "standard_error": 0.073, "cells": 128, "mean_from_the_stack_with_no_layer": 0.112}, "r2SCAN": {"vacuum_step_hafnia_less_silica_eV": -1.49, "slab_gap_eV": 3.344, "highest_filled_state_shares": {"O": 0.94, "Si": 0.01, "Hf": 0.02, "Nb": 0.01, "Tm": 0.01}, "lowest_empty_state_shares": {"O": 0.34, "Si": 0.01, "Hf": 0.06, "Nb": 0.58, "Tm": 0.01}, "threshold_shift_V": -0.405, "largest_force_left_eV_per_angstrom": 0.215, "dopants": {"Nb": {"effective_coordination_number": 3.98, "oxygen_bond_angstrom": 1.888, "share_of_its_oxygens_on_Si": 0.33, "share_of_its_oxygens_on_Hf": 0.5}, "Tm": {"effective_coordination_number": 5.63, "oxygen_bond_angstrom": 2.226, "share_of_its_oxygens_on_Si": 0.38, "share_of_its_oxygens_on_Hf": 0.52}}, "Si_O_Si_bridges": 42, "oxygens_on_one_Si": 12, "O_O_bonds": 0}, "structure_from_the_learned_potentials": {"cell_angstrom": [10.5, 10.5, 30.0], "elements": "O O O O Si Si O Si Si Si Si O O Si O O O O Si O O O Si O O O Si Si O Si Si Si Si O O O O Si O O O Si O Si O O O O Si O O O O O O Si Si O Si O O O O O Si O O O O Si O O Hf O O O O O O O O O O O O O O Hf O Hf O Hf O O Hf O O O O O Hf Hf O Hf O O O O O Hf O Hf Hf Hf O Hf O Hf O Hf O O O O O O Hf Hf Hf O Hf O O O Hf Hf Hf O O O O Hf Hf O Nb O Nb O O O O O Tm O O O O O Nb O Tm Nb O Tm O O O Tm", "tags": "111001101011111101001001001001000101011101111011100000110100111010100101112111121122211222112212121121212222222112221212121211122212112121121112111111111111111111111111", "positions_angstrom": [[1.461, 5.283, 11.483], [4.474, 8.499, 15.835], [8.756, 3.062, 15.694], [1.158, 9.436, 7.569], [10.282, 9.322, 8.375], [6.961, 6.247, 12.631], [4.597, 2.99, 12.594], [3.871, 9.848, 6.883], [1.097, 4.142, 12.538], [7.702, 5.45, 6.834], [3.637, 0.308, 9.741], [3.728, 7.219, 10.652], [0.754, 7.083, 9.976], [9.034, 7.902, 13.175], [2.891, 0.844, 12.991], [9.991, 4.151, 12.776], [6.388, 6.367, 6.635], [0.528, 0.322, 12.516], [8.786, 3.986, 9.228], [4.925, 8.612, 6.713], [10.25, 4.644, 9.491], [4.45, 1.598, 9.204], [5.206, 7.167, 7.396], [10.442, 8.168, 12.44], [5.641, 7.363, 8.961], [8.546, 9.056, 5.795], [2.492, 4.314, 15.345], [4.771, 2.083, 7.691], [7.656, 3.997, 6.1], [1.052, 5.486, 9.941], [1.164, 9.407, 5.957], [3.706, 4.853, 8.291], [9.131, 0.048, 6.198], [4.771, 4.968, 9.514], [3.899, 6.18, 7.356], [8.284, 3.532, 10.719], [9.299, 10.493, 7.828], [8.504, 3.663, 12.343], [0.428, 2.042, 17.518], [3.477, 0.422, 15.41], [9.624, 7.906, 7.914], [0.621, 8.358, 10.958], [4.009, 8.497, 13.065], [7.674, 2.206, 14.77], [4.391, 9.849, 10.823], [0.422, 7.996, 5.549], [2.246, 0.821, 10.378], [5.874, 6.248, 11.491], [5.045, 6.431, 10.148], [3.931, 3.467, 7.459], [6.352, 2.299, 7.559], [4.395, 0.877, 6.648], [0.125, 0.099, 5.491], [2.744, 9.601, 5.698], [7.975, 0.719, 15.312], [1.707, 1.177, 11.884], [9.46, 7.758, 6.279], [2.046, 8.854, 11.554], [7.792, 2.586, 6.905], [8.871, 6.288, 6.059], [7.483, 4.774, 12.931], [8.116, 2.351, 13.209], [8.218, 9.226, 13.73], [8.246, 1.367, 5.916], [8.792, 9.863, 15.168], [8.867, 2.793, 8.117], [1.459, 2.758, 11.849], [2.251, 5.004, 8.99], [7.91, 5.144, 8.44], [3.65, 8.58, 11.517], [3.472, 9.816, 8.471], [10.41, 9.432, 9.982], [1.864, 2.506, 19.023], [6.545, 6.951, 14.057], [1.417, 9.422, 24.506], [3.055, 5.906, 20.873], [8.64, 3.608, 18.535], [6.65, 7.025, 17.243], [0.437, 2.372, 20.384], [6.659, 5.924, 24.509], [3.537, 9.459, 20.758], [8.151, 7.182, 12.04], [1.731, 7.672, 22.689], [9.474, 9.427, 24.456], [9.471, 5.931, 24.463], [5.597, 5.945, 20.713], [1.212, 6.909, 17.681], [5.512, 0.674, 24.077], [4.262, 4.182, 22.496], [8.104, 5.928, 22.987], [6.663, 4.834, 15.787], [4.328, 7.618, 20.375], [4.261, 0.674, 22.491], [6.987, 4.176, 22.693], [3.06, 7.399, 16.608], [6.986, 0.676, 22.693], [0.582, 4.251, 18.722], [4.217, 5.934, 24.454], [8.29, 5.712, 20.684], [2.017, 4.482, 13.818], [5.516, 4.176, 24.08], [4.389, 0.804, 20.399], [6.986, 7.676, 22.695], [4.54, 4.261, 20.324], [1.735, 0.674, 22.689], [9.514, 0.676, 22.503], [9.473, 2.426, 24.458], [6.66, 9.426, 24.509], [1.732, 4.178, 22.683], [2.849, 9.424, 22.973], [4.218, 9.427, 24.446], [7.108, 2.105, 19.127], [1.867, 5.808, 19.157], [0.269, 0.674, 24.084], [9.513, 4.178, 22.504], [5.511, 7.675, 24.081], [1.704, 7.805, 15.188], [0.27, 4.175, 24.084], [6.08, 8.099, 19.548], [0.267, 7.673, 24.087], [8.59, 7.683, 18.796], [1.416, 5.921, 24.507], [8.36, 9.352, 20.866], [1.416, 2.428, 24.5], [8.427, 0.596, 18.623], [3.075, 2.442, 20.803], [5.222, 3.785, 16.645], [2.852, 5.926, 22.976], [8.102, 9.426, 22.985], [4.219, 2.427, 24.445], [6.958, 6.258, 19.22], [6.66, 2.426, 24.504], [10.394, 9.743, 15.187], [2.742, 9.212, 17.588], [8.104, 2.426, 22.983], [9.759, 7.828, 20.423], [2.851, 2.427, 22.971], [5.885, 9.988, 17.189], [8.334, 2.497, 20.833], [9.514, 7.673, 22.503], [1.064, 4.234, 16.115], [9.671, 4.102, 20.349], [7.317, 9.385, 18.465], [4.261, 7.674, 22.493], [4.469, 1.798, 13.83], [3.377, 1.099, 18.559], [9.995, 3.566, 17.032], [3.558, 3.063, 15.482], [9.142, 5.73, 16.702], [5.819, 4.647, 18.544], [3.606, 6.911, 18.631], [5.822, 2.227, 17.598], [5.658, 9.007, 14.219], [3.485, 5.414, 16.058], [9.231, 6.998, 14.507], [8.333, 8.849, 16.383], [6.103, 2.562, 15.035], [5.669, 0.452, 13.483], [4.04, 10.349, 17.04], [6.136, 0.274, 19.647], [10.382, 7.694, 16.296], [7.6, 6.377, 15.838], [5.611, 2.591, 20.461], [9.754, 0.514, 20.37], [0.339, 6.031, 20.45], [0.434, 9.284, 20.062], [3.126, 4.108, 18.783], [1.701, 9.618, 13.887]]}, "structure_after_r2SCAN": {"cell_angstrom": [10.5, 10.5, 30.0], "elements": "O O O O Si Si O Si Si Si Si O O Si O O O O Si O O O Si O O O Si Si O Si Si Si Si O O O O Si O O O Si O Si O O O O Si O O O O O O Si Si O Si O O O O O Si O O O O Si O O Hf O O O O O O O O O O O O O O Hf O Hf O Hf O O Hf O O O O O Hf Hf O Hf O O O O O Hf O Hf Hf Hf O Hf O Hf O Hf O O O O O O Hf Hf Hf O Hf O O O Hf Hf Hf O O O O Hf Hf O Nb O Nb O O O O O Tm O O O O O Nb O Tm Nb O Tm O O O Tm", "tags": "111001101011111101001001001001000101011101111011100000110100111010100101112111121122211222112212121121212222222112221212121211122212112121121112111111111111111111111111", "positions_angstrom": [[1.424, 5.218, 11.475], [4.458, 8.182, 15.73], [8.818, 2.852, 15.51], [1.158, 9.436, 7.569], [10.282, 9.322, 8.375], [7.052, 6.075, 12.583], [4.959, 2.801, 12.346], [3.871, 9.848, 6.883], [1.088, 4.048, 12.502], [7.702, 5.45, 6.834], [3.667, 0.289, 9.743], [3.833, 7.179, 10.747], [0.858, 7.078, 9.93], [9.178, 7.664, 13.107], [3.022, 0.813, 12.96], [9.988, 4.018, 12.76], [6.388, 6.367, 6.635], [0.66, 0.21, 12.653], [8.786, 3.986, 9.228], [4.925, 8.612, 6.713], [10.24, 4.656, 9.485], [4.45, 1.598, 9.204], [5.206, 7.167, 7.396], [10.558, 8.018, 12.386], [5.641, 7.363, 8.961], [8.546, 9.056, 5.795], [2.539, 4.027, 15.252], [4.771, 2.083, 7.691], [7.656, 3.997, 6.1], [1.053, 5.475, 9.931], [1.164, 9.407, 5.957], [3.706, 4.853, 8.291], [9.131, 0.048, 6.198], [4.783, 4.949, 9.495], [3.899, 6.18, 7.356], [8.284, 3.485, 10.688], [9.299, 10.493, 7.828], [8.517, 3.516, 12.301], [0.309, 1.65, 17.413], [3.362, 0.061, 15.495], [9.624, 7.906, 7.914], [0.721, 8.336, 10.932], [4.108, 8.537, 13.1], [7.771, 1.952, 14.618], [4.461, 9.836, 10.8], [0.422, 7.996, 5.549], [2.272, 0.753, 10.403], [6.003, 6.123, 11.417], [5.1, 6.394, 10.143], [3.931, 3.467, 7.459], [6.352, 2.299, 7.559], [4.395, 0.877, 6.648], [0.125, 0.099, 5.491], [2.744, 9.601, 5.698], [8.114, 0.484, 15.194], [1.76, 1.085, 11.923], [9.46, 7.758, 6.279], [2.141, 8.829, 11.538], [7.792, 2.586, 6.905], [8.871, 6.288, 6.059], [7.486, 4.584, 12.956], [8.165, 2.127, 13.055], [8.377, 8.996, 13.656], [8.246, 1.367, 5.916], [8.938, 9.627, 15.089], [8.867, 2.793, 8.117], [1.473, 2.66, 11.837], [2.251, 5.004, 8.99], [7.91, 5.144, 8.44], [3.75, 8.578, 11.548], [3.472, 9.816, 8.471], [10.464, 9.41, 9.986], [1.781, 2.113, 18.919], [6.643, 6.793, 13.998], [1.344, 8.993, 24.379], [2.996, 5.487, 20.765], [8.558, 3.181, 18.366], [6.674, 6.815, 17.119], [0.326, 1.975, 20.263], [6.586, 5.495, 24.382], [3.418, 9.026, 20.689], [8.305, 6.915, 11.987], [1.658, 7.243, 22.562], [9.402, 8.998, 24.33], [9.398, 5.502, 24.337], [5.541, 5.541, 20.573], [1.268, 6.654, 17.666], [5.439, 0.245, 23.951], [4.189, 3.752, 22.369], [8.031, 5.499, 22.86], [6.68, 4.621, 15.744], [4.275, 7.226, 20.238], [4.189, 0.246, 22.364], [6.914, 3.747, 22.566], [3.161, 7.092, 16.625], [6.913, 0.247, 22.566], [0.49, 3.883, 18.624], [4.145, 5.505, 24.327], [8.208, 5.296, 20.546], [2.024, 4.374, 13.776], [5.443, 3.747, 23.954], [4.219, 0.364, 20.24], [6.913, 7.247, 22.569], [4.483, 3.853, 20.21], [1.662, 0.245, 22.562], [9.441, 0.247, 22.376], [9.4, 1.997, 24.331], [6.588, 8.997, 24.382], [1.659, 3.749, 22.556], [2.777, 8.995, 22.846], [4.146, 8.998, 24.319], [6.962, 1.715, 18.914], [1.808, 5.406, 19.067], [0.196, 0.245, 23.957], [9.44, 3.749, 22.377], [5.438, 7.246, 23.955], [1.813, 7.592, 15.228], [0.197, 3.746, 23.958], [6.018, 7.715, 19.396], [0.194, 7.244, 23.96], [8.533, 7.306, 18.686], [1.343, 5.492, 24.38], [8.297, 8.944, 20.784], [1.343, 1.999, 24.373], [8.24, 0.169, 18.512], [2.971, 2.014, 20.698], [5.236, 3.478, 16.488], [2.779, 5.497, 22.849], [8.029, 8.997, 22.858], [4.146, 1.998, 24.318], [6.905, 5.875, 19.093], [6.587, 1.996, 24.378], [10.527, 9.508, 15.211], [3.26, 8.792, 17.837], [8.031, 1.996, 22.857], [9.698, 7.449, 20.302], [2.778, 1.998, 22.844], [6.112, 9.687, 16.601], [8.206, 2.076, 20.664], [9.441, 7.244, 22.376], [1.169, 3.812, 16.084], [9.562, 3.678, 20.22], [7.207, 8.932, 18.162], [4.188, 7.245, 22.366], [4.661, 1.684, 13.603], [3.213, 0.741, 18.453], [10.0, 3.219, 16.928], [3.639, 2.796, 15.219], [9.194, 5.433, 16.621], [5.844, 4.181, 18.43], [3.649, 6.348, 18.554], [5.589, 1.786, 17.393], [5.843, 8.88, 14.354], [3.546, 5.077, 16.024], [9.36, 6.732, 14.425], [8.432, 8.547, 16.248], [6.224, 2.357, 14.936], [5.804, 0.264, 13.43], [4.25, 10.086, 17.004], [5.781, -0.191, 19.125], [10.473, 7.427, 16.233], [7.688, 6.114, 15.738], [5.5, 2.106, 20.287], [9.621, 0.119, 20.224], [0.267, 5.645, 20.343], [0.331, 8.914, 19.865], [3.046, 3.696, 18.707], [1.944, 9.48, 13.985]]}, "notes_on_the_results": {"known_limit": "Where our DFT code holds a lanthanide's 4f shell in the core, it uses pslibrary's PAW files with an added f projector. That projector was set by agreement with VASP, so a repeat in VASP isn't wholly independent. "}, "run_times": ["melt and quench of 2 cells with the learned potential PET-MAD, 64 runs (168 atoms): 2,195 to 6,364 s each on 4 vCPUs (AMD EPYC, Intel Xeon).", "r²SCAN relaxation in our DFT code, 128 runs (168 atoms): 156 to 834 s each on 16 vCPUs (AMD EPYC, Intel Xeon).", "HSE06 single point in our DFT code, 4 runs (168 atoms): 662 to 961 s each on 16 vCPUs (AMD EPYC)."]}